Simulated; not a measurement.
{"formula": "SrPH", "space_group": "P2_1/m", "property": "effective masses", "method": {"name": "r²SCAN without spin–orbit coupling or phonons, as the bare bands' conductivity masses, averaged over each edge's carriers at 300 K", "program": "The DFT code and BoltzTraP2 26.3.1", "known_error": "In our tests against HSE06 with spin–orbit coupling, r²SCAN's mean masses were 8% off for the electrons of 12 semiconductors and 13% off for the holes of nine, which were mostly too light."}, "notes": ["A carrier's mass is the harmonic mean over directions.", "The distance to the next band is the least at one k-point, among the states within 0.1 eV of the edge.", "Coordinates of k are in the reciprocal axes of the conventional cell."], "values": {"electron_mass_mₑ": 0.43, "electron_masses_by_direction_mₑ": {"at 6° from the normal to the ab plane": 0.28, "along b": 0.52, "at 6° from a": 0.71}, "electron_density_of_states_mass_mₑ": 0.79, "effective_density_of_conduction_states_at_300_K_per_cm3": 1.8e+19, "conduction_bottom_at": "near k = (0.5, 0.44, 0)", "distance_to_the_next_conduction_band_eV": 0.0, "hole_mass_mₑ": 0.52, "hole_masses_by_direction_mₑ": {"at 24° from the normal to the bc plane": 0.56, "across that direction": 0.5}, "hole_density_of_states_mass_mₑ": 0.74, "effective_density_of_valence_states_at_300_K_per_cm3": 1.6e+19, "valence_top_at": "Γ", "distance_to_the_next_valence_band_eV": 0.0}, "structure": {"cell": {"a": 4.287, "b": 4.669, "c": 6.334, "beta": 97.01}, "sites": [["Sr", "2e", 0.2491, 0.25, 0.2489], ["P", "2e", 0.2579, 0.25, 0.7551], ["H", "2e", 0.9689, 0.25, 0.6131]], "relaxed_in": "r²SCAN", "starting_structure": "a calculated one from the Alexandria database"}, "ground_state": {"method": "r²SCAN", "program": "dft", "energy_above_hull_meV_per_atom": 0, "magnetic_order": "none"}, "notes_on_the_results": {"notes": ["The remaining notes are on the crystal's structure and ground state.", "At its size, the gap in r²SCAN is typically 20 to 40% too narrow, by our tests, and can be under half the real one."]}, "run_times": {"this_property": ["r²SCAN single point with band energies, 4 runs (6 atoms, 72 k-points): from 5 s (bands at 1 k-point) to 9 s (bands at 276 k-points) on 4 vCPUs (Intel Xeon), summing to 29 s.", "r²SCAN single point with band energies, 2 runs (6 atoms, 72 k-points, bands at 320 k-points): 5 s each on 16 vCPUs (Intel Xeon).", "BoltzTraP2, band interpolation and Boltzmann transport (6 atoms, 4 bands, 616 irreducible k-points): 9 s on 4 vCPUs (AMD EPYC).", "Together these used 5.2 vCPU-minutes."]}}